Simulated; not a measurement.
{"formula": "YCrO3", "space_group": "Pnma", "property": "electronic permittivity and Born charges", "method": {"name": "HSE06 perturbation theory, with the ions held, on the structure from r²SCAN+U (U = 1 eV on Cr), in its magnetic order", "program": "dft", "known_error": "In our tests of HSE06 on 15 magnetic insulators, beside four in which it gave no value or didn't finish, the electronic permittivity was typically 6% from the measured one, and no crystal's mean error was much over 10%, except in two compounds of Eu, whose values were 20 and 51% too high."}, "notes": ["The indices and the reflectance, at normal incidence, hold well below the gap and above the vibrations, and the polarisability is by Clausius and Mossotti's relation. A single permittivity is a mean over directions, and the single index and the reflectance follow from the mean electronic permittivity. The principal indices are listed lowest first, and the birefringence is their spread.", "Tensors have x along a and y in the plane of a and b, and a Born tensor is that of the atom at its site's listed position, with a row for each direction of the field. An element's sites are numbered in the structure's order.", "The structure's stability wasn't tested in HSE06.", "The remaining notes are on the crystal's structure and ground state.", "In our tests on oxides, the gap in r²SCAN with a U missed measured ones by 0.5 eV on average, and was about as often too wide as too narrow.", "r²SCAN+U can choose the wrong magnetic order, or give one to a crystal that really has none."], "caution": "Some of these results are doubtful; see the notes after them.", "structure": {"cell": {"a": 5.532, "b": 7.548, "c": 5.246}, "sites": [["Y", "4c", 0.0671, 0.25, 0.4822], ["Cr", "4a", 0, 0, 0], ["O", "4c", 0.4638, 0.25, 0.6065], ["O", "8d", 0.1984, 0.5545, 0.6937]], "relaxed_in": "r²SCAN+U (U = 1 eV on Cr)", "starting_structure": "a calculated one from the Materials Project"}, "values": {"electronic_permittivity": 4.6, "refractive_index": 2.14, "principal_refractive_indices": [2.128, 2.143, 2.162], "birefringence": 0.034, "reflectance_below_the_gap": 0.132, "electronic_polarisability_Å3_per_formula_unit": 7.13, "electronic_permittivity_tensor": [[4.67, 0, 0], [0, 4.53, 0], [0, 0, 4.59]], "born_charges_e": [{"site": "Y", "mean": 3.87, "tensor": [[3.93, 0, 0.15], [0, 3.69, 0], [0.21, 0, 3.98]]}, {"site": "Cr", "mean": 3.35, "tensor": [[3.45, -0.1, -0.04], [-0.13, 3.34, -0.16], [0.22, 0.21, 3.26]]}, {"site": "O1", "mean": -2.41, "tensor": [[-1.86, 0, -0.34], [0, -3.19, 0], [-0.29, 0, -2.19]]}, {"site": "O2", "mean": -2.4, "tensor": [[-2.76, 0.15, 0.6], [0.14, -1.92, -0.05], [0.6, -0.1, -2.52]]}]}, "ground_state": {"method": "r²SCAN+U", "program": "dft", "energy_above_hull_meV_per_atom": 0, "magnetic_order": "antiferromagnetic"}, "notes_on_the_results": {"notes": ["The field's k-mesh was a little too coarse. So HSE06's response is corrected by half of the change that PBEsol+U shows from that mesh to a converged one, since HSE06's electronic permittivity changed by about that share in our tests. Uncorrected, the mean electronic permittivity is 4.58."]}, "run_times": {"this_property": ["HSE06 single point (20 atoms, 18 k-points, spin-polarised): 49 s on 16 vCPUs (Intel Xeon).", "HSE06 DFPT permittivity and Born charges with their ground state (20 atoms, 18 k-points, spin-polarised): 13 min on 16 vCPUs (AMD EPYC).", "PBEsol+U single point (20 atoms, 54 k-points, spin-polarised): 14 s on 4 vCPUs (AMD EPYC).", "PBEsol+U single point (20 atoms, 200 k-points, spin-polarised): 14 s on 16 vCPUs (AMD EPYC).", "PBEsol+U single point with band energies, 2 runs (20 atoms, 200 k-points, spin-polarised): 13 s (bands at 51 k-points) and 18 s (bands at 101 k-points) on 16 vCPUs (AMD EPYC).", "PBEsol+U DFPT permittivity and Born charges with their ground state, 2 runs (20 atoms, spin-polarised): 42 s (18 k-points) and 3.6 min (72 k-points, 288-point k-mesh for the field's response in a reduced basis) on 16 vCPUs (AMD EPYC).", "Together these used 5.0 vCPU-hours."]}}